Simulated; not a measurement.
{"formula": "Ca2CuZn2P3", "space_group": "P6_3/mmc", "property": "point defect", "of": {"defect": "Li on Zn's site"}, "method": {"name": "r²SCAN supercell at one k-point, searched from several starting structures in PBEsol, corrected for its size, and set against HSE06's band edges", "program": "VASP 6.6.1, with our DFT code for the band edges and the permittivity, and pydefect 0.10.1 for the correction", "known_error": "Twenty-four acceptors' levels were 0.26 eV from measured ones on average, and mostly too deep; formation energies were 0.5 eV off for Schottky and Frenkel pairs, nearly all in halides, and a like calculation of neutral oxygen vacancies was 0.8 eV off."}, "notes": ["Charges from +1 to −1 were calculated, in a supercell of 112 atoms whose images lie 10.6 Å apart. There, at one mean-value k-point, away from Γ, VASP relaxed eight defect structures with PBEsol, and then, with r²SCAN, the best at each charge that the defect held. A relaxation stops, often at its first step in the second functional, once it is predicted to gain under 4 meV more in the first or 8 meV in the second, and that gain is counted. One that runs out of steps may have up to 50 meV left. The size correction (after Kumagai and Oba) uses a static permittivity of 16 to 20 by axis.", "Only the nearest neighbours are listed, so longer bonds may be left out."], "caution": "Some of these results are doubtful; see the notes after them.", "structure": {"cell": {"a": 4.015, "c": 21.465}, "sites": [["Ca", "4e", 0, 0, 0.1586], ["Cu", "2c", "1/3", "2/3", 0.25], ["Zn", "4f", "1/3", "2/3", 0.5424], ["P", "2d", "1/3", "2/3", 0.75], ["P", "4f", "1/3", "2/3", 0.0749]], "relaxed_in": "r²SCAN", "starting_structure": "a measured one from the Crystallography Open Database"}, "values": {"host_band_gap_eV": 0.88, "stable_charges": [0, -1], "transition_levels": [{"charges": "0/-1", "above_valence_band_eV": 0.02, "below_conduction_band_eV": 0.87, "kind": "shallow acceptor"}], "formation_energy_with_fermi_level_at_valence_band_top_eV": {"0": -0.36, "-1": -0.35}, "formation_energy_with_fermi_level_in_mid_gap_eV": -0.79, "growth_for_these_energies": {"favours_the_defect": "most", "chemical_potentials_from_elements_at_0_K_eV": {"Li": -0.98, "Zn": -0.66}, "in_equilibrium_with": ["solid Ca₃Cu₂Zn₂P₄ from the Materials Project", "solid Ca₅P₈ from the Materials Project", "solid LiCaP from the Materials Project", "solid LiZnP from the Materials Project"]}}, "ground_state": {"method": "r²SCAN", "program": "our DFT code", "energy_above_hull_meV_per_atom": 0, "magnetic_order": "none"}, "notes_on_the_results": {"notes": ["Its formation energy is below zero at every Fermi level, so either the crystal takes up this defect in bulk, or a competing phase that would limit it isn't listed.", "Aligned by the mean electrostatic potential, HSE06's valence-band top lies 0.30 eV below r²SCAN's, and its conduction-band bottom 0.14 eV above r²SCAN's, whose gap is 0.44 eV with the supercell's settings. Unless it is said below, a deep level stays put while those edges move, so its depth changes by that edge's shift.", "The level (0/−1) is shallow: no deeper state of its hole was found by a search that began in PBEsol, and a hydrogen-like model with a calculated band mass of 0.37 free-electron masses binds it by roughly 0.016 eV.", "At a charge of −1, it has 4 P at 2.47 to 2.51 Å and 3 Zn at 2.83 Å, where Zn had 4 P at 2.42 to 2.52 Å and 3 Zn at 2.95 Å.", "The remaining notes are on the crystal's structure and ground state.", "In r²SCAN, a gap as narrow as this crystal's is often half the real one, or less."]}, "run_times": {"this_property": ["Our DFT code, r²SCAN single point (16 atoms, 72 k-points): 12 s on 4 vCPUs (AMD EPYC).", "Our DFT code, HSE06 single point with band energies (16 atoms, 98 k-points, bands at 1 k-point): 2.2 min on 16 vCPUs (AMD EPYC).", "Our DFT code, r²SCAN single point with band energies (16 atoms, 98 k-points, bands at 4 k-points): 12 s on 4 vCPUs (AMD EPYC).", "Our DFT code, r²SCAN DFPT Γ-point phonons, permittivity and Born charges with their ground state (16 atoms, 162 k-points, further k-points of its own for the field's response): 1.8 min on 16 vCPUs (AMD EPYC).", "pydefect, finite-size charge corrections, 7 runs: 2 to 4 s each on 4 vCPUs, summing to 18 s.", "Its runs, timed or not, include those on the perfect crystal, and any on an element, but not those behind its hull of competing phases."]}}